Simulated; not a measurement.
{"property": "adsorption energy", "adsorbate": "SiH3", "adsorbate_name": "silyl radical", "adsorbate_formula": "H3Si", "surface": "TiN(111), with a full layer of NH in the places of the next N", "series": ["Adsorption of SiHx on TiN(111), with a full layer of NH in the places of the next N, changing the number of H"], "definition": "The energy of the slab with one adsorbate, less those of the relaxed clean slab and the free adsorbate, so that a negative one means binding. It has no zero-point, thermal or spin–orbit term.", "method": "Plane-wave PAW DFT, with a dipole correction and Gaussian smearing of 0.2 eV, extrapolated to none. r²SCAN+rVV10 relaxed the slabs at a cutoff of 570 eV with a shifted 2×2 mesh, and their energies are single points with a shifted 3×3 mesh. rev-vdW-DF2, vdW-DF2 and RPBE each relaxed the lowest structure and its references again, with no search of its own (so a looser form may be lower in it) and with the slab scaled to its own lattice, at 510 eV (570 for vdW-DF2). The free adsorbate is in a box, at Γ with 0.01 eV of smearing. The DFT code's cutoffs are the middle of a smooth edge, and its single points have its search for lower electronic states. The slab's runs have no spin, and that with the adsorbate was tested for a magnetic state.", "slab": "The slab was cut from the bulk crystal, with 7 atomic layers, of which 4 are Ti. The lowest 3 are held at the bulk's places. A held layer of O covers its back. Its cell has 48 Ti, 48 N, 12 H and 12 O, and one adsorbate on one side, which is 1.08 per nm².", "search": "The learned potential PET-MAD with D3 and another learned potential proposed poses from 208 starts and 48 further moves. DFT took a few steps in 10 trials, and went on to relax 3. The search was for the whole molecule, and didn't look for its reactions, whose products may lie much lower. Starts were put in contact, so a barrier may lie between the gas and a structure here.", "known_errors": "This sort of face wasn't checked against measurements. On others r²SCAN+rVV10 mostly bound small adsorbates too strongly, with mean errors of 23% for atoms, radicals and CO on bare metals, 31% for other molecules there and 41% on bare conducting compounds. Against the RPA on its own structures, on Cu, Ru, Mo and TiN, r²SCAN+rVV10 bound molecules more strongly by 0.42 eV on average (44%, in 38 cases), and atoms and radicals by 0.45 eV (12%, in 17). rev-vdW-DF2 did so by 21% and 13%. In 70 random cases, two searches that were at least as thorough as this one differed by over 0.05 eV in five (by up to 1.2 eV, or about 50%), and in a sixth only one of them found a minimum with the molecule whole. So a lower structure is missed in a few per cent or more. In 25 cases, 1.3 to 2 times the area moved the energy by 0.02 eV on average (1%), and 0.19 at most. On ten metallic faces two more held layers moved CO's and O's energies by 0.06 eV on average (2%), and by 0.13 at most.", "notes": ["The full, ordered layer is an idealised ending."], "adsorption_energy_eV": {"r²SCAN+rVV10": -1.81, "rev-vdW-DF2": -1.86, "vdW-DF2": -1.44, "RPBE": -1.19}, "agreement": "The 4 functionals agree on the sign. They span 0.67 eV, or 37% of r²SCAN+rVV10's value.", "in_r²SCAN+rVV10": {"geometry": {"about": "A bond here is a distance within 0.4 Å of the sum of two covalent radii, or 0.3 Å with H.", "binding": "Its Si is bonded to 1 N of the surface. Within the slab 1 Ti–H bond formed.", "bonds_to_the_surface": {"adsorbate Si (which had bonds to 3 H) to surface N (which had bonds to 1 H and 3 Ti)": {"ang": [1.74], "bond_index_ICOBI": [0.88]}}, "height_of_its_lowest_Si_over_the_outermost_N_ang": 1.9, "its_most_changed_bonds_free_and_adsorbed_ang": {"Si–H": [[1.482, 1.495], [1.482, 1.487], [1.482, 1.485]]}, "angles_free_and_adsorbed_deg": {"at its bonded Si": [[111.5, 111.5, 111.5], [106.1, 106.4, 106.5]]}, "largest_move_in_the_slab_but_for_H_ang": {"N": 0.28}, "shortest_distance_to_its_periodic_images_ang": 8.05}, "parts_of_the_energy_eV": {"straining_the_slab": 1.51, "straining_the_adsorbate": 0.05, "joining_the_two_in_those_shapes": -3.37}, "rVV10's_term_within_the_whole_eV": -0.22, "bader_charges_e": {"net_on_the_adsorbate's_atoms": 0.77, "at_its_closest_bonds_before_and_after": {"adsorbate Si (which had bonds to 3 H)": [2.07, 2.9], "surface N (which had bonds to 1 H and 3 Ti)": [-1.45, -1.85]}}, "dipole_of_the_free_adsorbate_debye": 0.02, "work_function_clean_and_covered_eV": [2.49, 2.84], "moments_muB": {"free_adsorbate": 1.0, "clean_slab": 0.0, "slab_with_the_adsorbate": 0.0, "of_which_on_the_adsorbate_by_hirshfeld": 0.0}, "vibrations": {"about": "Harmonic and unscaled. The slab is fixed but for atoms bonded to the adsorbate (unless 6.5 or more times as heavy as their partner), so some modes are partly the slab's. The zero-point change is with all of it fixed. The adsorbed list has only modes with over 12% of their kinetic energy on the adsorbate, so it may lack the Si–N stretching against the surface, in which mostly the slab's lighter atom moves. Modes against the surface are rough, and those under 100 cm⁻¹ aren't listed.", "free_per_cm": [2242, 2241, 2203, 932, 931, 718], "adsorbed_per_cm": [2200, 2182, 2149, 983, 964, 947, 910, 851, 720, 669, 257, 162, 114, 112], "change_of_zero_point_energy_on_adsorption_eV": 0.15}, "other_relaxed_structures": [{"binding": "Its Si is bonded to 2 N of the surface.", "closest_bonds": ["adsorbate Si (which had bonds to 3 H) to surface N (which had bonds to 1 H and 3 Ti), 1.93 Å", "adsorbate Si (which had bonds to 3 H) to surface N (which had bonds to 1 H and 3 Ti), 1.95 Å"], "energy_from_the_same_zero_eV": -1.42}], "structure": {"about": "In Å, from the slab's nearest atom, with z along the outward normal.", "cell_ang": [[10.347, 0.0, 0.0], [-5.174, 8.961, 0.0], [0.0, 0.0, 27.0]], "adsorbate": ["Si 0.04 -0.52 1.65", "H -0.96 -1.56 2.02", "H 1.36 -1.03 2.13", "H -0.27 0.68 2.49"], "nearest_atoms_of_the_slab": ["N 0.00 0.00 0.00", "H 2.69 -1.53 0.73", "H -2.57 -1.54 0.74", "H -0.17 1.01 0.19", "H 0.09 -3.16 0.74", "N 2.67 -1.50 -0.28", "N -2.54 -1.51 -0.28", "N 0.08 -2.98 -0.26", "H -2.56 1.48 0.75", "H 0.14 3.07 0.75", "H 2.65 1.50 0.75", "Ti 0.96 -1.52 -1.36", "Ti -1.71 -0.03 -1.36", "H -2.52 -4.49 0.75", "N 0.08 2.95 -0.26", "N -2.52 1.48 -0.26", "Ti -1.65 -2.99 -1.34", "N 2.67 1.49 -0.27", "Ti 1.01 1.54 -1.42"]}}, "as_the_other_functionals_relaxed_it": {"rev-vdW-DF2": {"lattice_longer_by_percent": 0.1, "bond_from_its_Si_to_N_ang": 1.75}, "vdW-DF2": {"lattice_longer_by_percent": 2.5, "bond_from_its_Si_to_N_ang": 1.76}, "RPBE": {"lattice_longer_by_percent": 1.2, "bond_from_its_Si_to_N_ang": 1.76}}, "orbital_levels_from_the_vacuum_eV": {"about": "An empty level within 1.2 eV of the vacuum is left out.", "r²SCAN+rVV10": {"free_adsorbate": {"highest_filled": -5.62, "lowest_empty": -2.9}}}, "runs_below": "They are those on the slab with its adsorbate, and any that ran out of memory. The references' had like inputs, and are left out with their warnings. The first steps were stopped after six on purpose, which the DFT code can call a failure.", "run_times": ["relaxations with a learned potential, and not DFT (124 atoms): 24 s on one shared H100.", "search for poses with the learned potential PET-MAD-S 1.6.0 and D3 (124 atoms): 1,054 s on 16 vCPUs (AMD EPYC).", "r²SCAN+rVV10 first steps from several poses in the DFT code, 3 runs (124 atoms): 352 to 896 s each on 8 vCPUs (AMD EPYC, Intel Xeon).", "r²SCAN+rVV10 relaxation (124 atoms): 235 s on 8 vCPUs (AMD EPYC).", "r²SCAN+rVV10 forces at displaced structures, for vibrations, in the DFT code (124 atoms): 2,825 s on 8 vCPUs (Intel Xeon).", "r²SCAN+rVV10 single point (124 atoms): 1,735 s on 16 vCPUs (Intel Xeon).", "r²SCAN+rVV10 single point (124 atoms): 598 s on 8 vCPUs (Intel Xeon).", "rev-vdW-DF2 relaxation (124 atoms): 296 s on 8 vCPUs (Intel Xeon).", "rev-vdW-DF2 single point (124 atoms): 123 s on 8 vCPUs (Intel Xeon).", "vdW-DF2 relaxation (124 atoms): 288 s on 8 vCPUs (AMD EPYC).", "vdW-DF2 single point (124 atoms): 169 s on 8 vCPUs (AMD EPYC).", "RPBE relaxation (124 atoms): 186 s on 8 vCPUs (Intel Xeon).", "RPBE single point (124 atoms): 172 s on 8 vCPUs (Intel Xeon)."]}